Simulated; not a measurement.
{"formula": "Eu2PdH4", "space_group": "Pnma", "property": "effective masses", "method": {"name": "r²SCAN without spin–orbit coupling or phonons, as the bare bands' conductivity masses, averaged over each edge's carriers at 300 K", "program": "The DFT code and BoltzTraP2 26.3.1", "known_error": "We have no test on magnets or on bands as narrow as its holes', whose masses depend strongly on the functional, and whose real carriers often hop as small polarons."}, "notes": ["A carrier's mass is the harmonic mean over directions.", "The distance to the next band is the least at one k-point, among the states within 0.1 eV of the edge.", "A density-of-states mass is that of one band with both spins which would hold as many carriers.", "Spin–orbit coupling on its heavy atoms can change the masses markedly.", "The moments are held in their order, which a real crystal may have lost at 300 K. Another order, even of nearly the same energy, can halve or double a heavy mass.", "r²SCAN puts europium's filled 4f states too high, so the holes here may be theirs where a real crystal's aren't.", "Coordinates of k are in the reciprocal axes of the conventional cell.", "The remaining notes are on the crystal's structure and ground state.", "r²SCAN can make the volume of a compound of divalent Eu 5% too small.", "r²SCAN puts europium's filled 4f states too high, so the real gap may be much wider than r²SCAN's.", "r²SCAN can choose the wrong magnetic order, or give one to a crystal that really has none."], "caution": "Some of these results are doubtful; see the notes after them.", "values": {"electron_mass_mₑ": 1.1, "electron_masses_by_direction_mₑ": {"along a": 0.67, "along b": 1.1, "along c": 2.3}, "electron_density_of_states_mass_mₑ": 1.3, "effective_density_of_conduction_states_at_300_K_per_cm3": 3.8e+19, "conduction_bottom_at": "zone-boundary point k = (0, 0.5, 0.5)", "distance_to_the_next_conduction_band_of_its_spin_eV": 0.0, "distance_to_the_conduction_bottom_of_the_other_spin_eV": 0.55, "hole_mass_mₑ": 6.1, "hole_masses_by_direction_mₑ": {"along a": 4.4, "along b": 4.8, "along c": 17}, "hole_density_of_states_mass_mₑ": 4.4, "effective_density_of_valence_states_at_300_K_per_cm3": 2.3e+20, "valence_top_at": "near k = (0, 0.18, 0)", "distance_to_the_next_valence_band_of_its_spin_eV": 0.0, "distance_to_the_valence_top_of_the_other_spin_eV": 1.23}, "structure": {"cell": {"a": 7.444, "b": 5.382, "c": 9.489}, "sites": [["Eu", "4c", 0.0093, 0.25, 0.1692], ["Eu", "4c", 0.3505, 0.25, 0.9092], ["Pd", "4c", 0.2612, 0.25, 0.5853], ["H", "4c", 0.173, 0.25, 0.4071], ["H", "4c", 0.4989, 0.25, 0.6024], ["H", "8d", 0.1758, 0.5257, 0.6571]], "relaxed_in": "r²SCAN", "starting_structure": "a measured one, of the deuterated compound, from the Crystallography Open Database"}, "ground_state": {"method": "r²SCAN", "program": "dft", "energy_above_hull_meV_per_atom": 26, "magnetic_order": "ferromagnetic"}, "notes_on_the_results": {"notes": ["Two bands of one spin meet at the conduction bottom.", "The gap of these bands, 0.47 eV, is well under HSE06's, 1.66, so their edges may be other states than the real ones, or have other shapes."]}, "run_times": {"this_property": ["r²SCAN single point with band energies, 8 runs (28 atoms, 108 k-points, spin-polarised): from 32 s (bands at 36 k-points) to 89 s (bands at 199 k-points) on 16 vCPUs (AMD EPYC), summing to 9.3 min.", "BoltzTraP2, band interpolation and Boltzmann transport (28 atoms, 61 bands, 530 irreducible k-points): 30 s on 4 vCPUs (Intel Xeon).", "Together these used 2.5 vCPU-hours."]}}